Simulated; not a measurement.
{"material": "ReO₃ on AlGaN₂(0001)", "family": "contacts to nitride semiconductors", "design": {"semiconductor": "AlGaN2", "face": "(0001)", "contact": "ReO3"}, "name": "ReO₃ on AlGaN₂(0001)", "semiconductor": "AlGaN2", "semiconductor_face": "(0001)", "contact": "ReO3", "contact_structure": "relaxed from COD 1010031", "contact_space_group": "Pm-3m", "spin": "none, so any magnetic order is left out", "terminating_element": null, "segregated_element": null, "method": "Periodic cells of alternating semiconductor and contact, each with two interfaces and its own orientation of the contact, which takes the strain. The learned potential PET-MAD chose each cell's endings and arrangement. Our DFT code then relaxed all but the semiconductor's middle in r²SCAN (PAW, 480 eV). A barrier joins r²SCAN's Fermi level to the bulk's HSE06 band edges through the electrostatic potential in that middle, with spin–orbit coupling in the valence edge. It is the named face's, and the interface energy is the mean of that face's and the opposite one's. The interface energy is against the bulk semiconductor and the strained contact, whose strain energy is the learned potential's, at the chemical potentials given, which are in the middle of any range that is left free, and against the pure element for any added atoms. That with no reservoir has each cell at the potentials that favour it least, of those that the two crystals allow with the difference between the two mixed elements held as given. A relaxation has settled once its forces are under 0.12 eV/Å and the next step promises under 0.03 eV, or once they are under 0.35 eV/Å and two steps have gained under 0.03 eV.", "check_against_measurements": {"summary": "This method failed its comparison with measurements on such contacts. Against published electron barriers of 13 contacts on GaN and AlN, it was 1.16 eV off (root mean square), though studies of n-type and p-type layers differ by more than that among themselves. Within one study, the difference between two contacts was 1.00 eV off, which is worse than the 0.42 eV of predicting none. AlGaN₂, BN, most compounds and interface energies are unchecked. That comparison came before the search was made to favour stoichiometric faces, and a rerun of most of its cases was still worse than predicting none. The calculated gaps of GaN and AlN are 3.15 and 5.61 eV, against a measured 3.43 (Liu et al., MRS Proceedings) and 6.02 (Physical Review B 82, 075208, 2010). So these values are this method's, and aren't known to be a real contact's.", "properties": {}}, "notes": ["across this face the ordered alloy is a stack of pure planes, and each face is tried with only three of its four endings, so which parent compound's layer the contact meets, and a surplus of up to a plane, needn't be a preference", "on this polar face the barrier is rough, as the potential's slope in the semiconductor's middle is followed in a straight line to the face", "every interface is clean and at 0 K; the search lets the outer 3 to 4 Å of each crystal mix, which for a reactive metal can take up most or all of the contact, as that may be only 11 Å thick", "the search is short and can miss the lowest arrangement, and the barriers have no image lowering or band bending", "the k-mesh is shifted to leave out the zone's centre, so states at a band's very edge aren't sampled; a negative barrier means that the Fermi level lies in the band, and its size is rough", "VASP supplied the band edges' small steps from the k-mesh to the true extrema, and the spin–orbit shift", "the two mixed elements' chemical potentials differ as the energies of formation of AlN and GaN do, or as nearly as the contact allows", "in choosing the cells, any more or less N than a stoichiometric face has was priced at whichever end of the semiconductor's range of chemical potentials favours it least", "AlGaN₂ is an ordered crystal, which stands for the alloy with equal parts", "the search could add or remove outer atoms, so the element that meets the contact needn't be the one that usually ends this face"], "caution": "Some of these results are doubtful; see the notes after them.", "electron_barrier_eV": 1.22, "hole_barrier_eV": 2.96, "hse06_band_gap_eV": 4.18, "interface_energy_J_per_m2": -2.45, "interface_energy_with_no_reservoir_J_per_m2": 0.19, "values_are": "means over the cells", "cells_without_a_result": 0, "barrier_standard_error_eV": 0.27, "barrier_standard_error_is": "from the 0.27 eV by which such a contact's cells usually scatter", "chemical_potentials_against_the_elements_eV": {"Al": -2.6, "Ga": -0.65, "N": -0.65, "Re": -3.53, "O": -1.18}, "cells": [{"contact_face": "(111)", "contact_strains_percent": [2.9, 2.9], "area_angstrom2": 25.7, "formula": "Al16Ga15N27O23Re6", "electron_barrier_eV": 1.22, "hole_barrier_eV": 2.96, "interface_energy_J_per_m2": -2.45, "rough_electron_barrier_at_the_opposite_face_eV": 1.6, "k_mesh": [6, 6, 1], "largest_force_eV_per_angstrom": 0.072, "relaxation_settled": true, "thickest_mixed_layer_angstrom": 0.7, "contact_atoms": 29, "contact_atoms_over_3.6_angstrom_from_the_semiconductors": 14, "structure_from_the_learned_potential": {"lattice_angstrom": [[0.0, 5.448, 0.0], [-4.718, -2.724, 0.0], [-2.717, 1.947, 38.791]], "species": ["O", "Re", "Re", "O", "O", "O", "O", "O", "O", "Al", "Al", "Al", "N", "N", "N", "Ga", "Ga", "Ga", "N", "N", "N", "Al", "Al", "Al", "N", "N", "N", "Ga", "Ga", "Ga", "N", "N", "N", "Al", "Al", "Al", "N", "N", "N", "Ga", "Ga", "Ga", "N", "N", "N", "Al", "Al", "Al", "N", "N", "N", "Ga", "Ga", "Ga", "N", "N", "N", "Al", "Al", "Al", "N", "N", "N", "Ga", "Ga", "Ga", "O", "O", "O", "Al", "Re", "O", "O", "O", "O", "Re", "O", "O", "O", "Re", "O", "O", "O", "Re", "O", "O", "O"], "cartesian_positions_angstrom": [[-1.118, 0.7, -16.776], [-0.596, -1.047, -16.186], [0.658, 1.101, -16.105], [-2.302, -1.347, -15.431], [0.078, 2.768, -15.519], [0.107, -0.027, -14.536], [-1.662, 0.96, -12.795], [-3.058, -1.761, -12.728], [-4.723, 0.801, -12.744], [0.009, 5.44, -12.675], [-1.575, 2.721, -12.315], [-3.143, 0.002, -12.314], [-0.005, -0.0, -10.662], [-1.574, 2.719, -10.471], [-3.144, 0.004, -10.469], [-3.18, 1.836, -9.848], [0.001, 1.778, -9.851], [-1.541, 4.556, -9.85], [-3.158, 1.822, -7.9], [0.001, 1.801, -7.902], [-1.561, 4.546, -7.901], [-3.146, -0.001, -7.327], [-1.572, 2.723, -7.328], [-0.0, -0.001, -7.294], [-3.147, -0.0, -5.435], [-0.002, -0.0, -5.414], [-1.574, 2.724, -5.436], [-4.719, -0.904, -4.758], [-1.577, 4.538, -4.758], [-3.143, 1.814, -4.758], [-4.718, -0.908, -2.798], [-1.573, 4.54, -2.798], [-3.145, 1.816, -2.798], [-3.145, 0.0, -2.226], [0.0, 0.0, -2.226], [-1.573, 2.724, -2.226], [-3.145, 0.0, -0.334], [0.0, 0.0, -0.334], [-1.573, 2.724, -0.334], [-4.718, -0.908, 0.334], [-1.573, 4.54, 0.334], [-3.145, 1.816, 0.334], [-4.718, -0.908, 2.3], [-1.573, 4.54, 2.3], [-3.145, 1.816, 2.3], [-3.145, 0.0, 2.872], [0.0, 0.0, 2.872], [-1.573, 2.724, 2.872], [-3.146, 0.001, 4.772], [-0.0, 0.001, 4.77], [-1.575, 2.725, 4.771], [-4.72, -0.907, 5.422], [-1.571, 4.541, 5.424], [-3.147, 1.817, 5.425], [-0.005, 1.82, 7.396], [-1.565, 4.541, 7.401], [-3.147, 1.814, 7.404], [-3.144, -0.009, 7.944], [-1.578, 2.726, 7.954], [-4.713, -2.713, 7.956], [-3.136, -0.03, 9.848], [-1.597, 2.729, 9.869], [-4.703, -2.691, 9.874], [-3.166, 1.788, 10.477], [-1.547, 4.539, 10.486], [-0.004, 1.86, 10.506], [-3.145, 1.294, 12.302], [-1.168, -0.674, 12.351], [-0.388, 2.126, 12.382], [-1.562, 0.947, 12.994], [-4.726, 1.009, 13.697], [-4.048, 2.418, 14.334], [-3.828, -0.21, 14.707], [-1.476, 3.75, 14.777], [-1.59, 0.916, 14.711], [-2.302, -0.294, 15.937], [-3.089, 1.077, 16.878], [-0.739, -0.248, 16.918], [-3.088, -1.645, 16.968], [-3.887, 2.394, 17.976], [-4.662, -1.752, 19.132], [-2.326, 2.275, 19.049], [-4.747, 0.97, 18.871], [-0.716, 2.426, 19.973], [-1.547, 3.803, 21.06], [-3.922, 0.032, 21.09], [-1.544, 1.42, 21.618]]}, "structure_relaxed_in_r2scan": {"lattice_angstrom": [[0.0, 5.448, 0.0], [-4.718, -2.724, 0.0], [-2.715, 1.906, 38.796]], "species": ["O", "Re", "Re", "O", "O", "O", "O", "O", "O", "Al", "Al", "Al", "N", "N", "N", "Ga", "Ga", "Ga", "N", "N", "N", "Al", "Al", "Al", "N", "N", "N", "Ga", "Ga", "Ga", "N", "N", "N", "Al", "Al", "Al", "N", "N", "N", "Ga", "Ga", "Ga", "N", "N", "N", "Al", "Al", "Al", "N", "N", "N", "Ga", "Ga", "Ga", "N", "N", "N", "Al", "Al", "Al", "N", "N", "N", "Ga", "Ga", "Ga", "O", "O", "O", "Al", "Re", "O", "O", "O", "O", "Re", "O", "O", "O", "Re", "O", "O", "O", "Re", "O", "O", "O"], "cartesian_positions_angstrom": [[-1.059, 0.716, -16.679], [-0.564, -1.078, -16.168], [0.73, 1.108, -16.102], [-2.231, -1.397, -15.361], [0.193, 2.799, -15.522], [0.13, -0.039, -14.512], [-1.674, 0.962, -12.752], [-3.067, -1.759, -12.683], [-4.732, 0.797, -12.706], [0.001, 5.442, -12.703], [-1.585, 2.722, -12.311], [-3.153, 0.004, -12.311], [-0.012, -0.001, -10.642], [-1.582, 2.719, -10.453], [-3.151, 0.004, -10.452], [-3.189, 1.837, -9.847], [-0.006, 1.776, -9.852], [-1.547, 4.558, -9.851], [-3.163, 1.823, -7.886], [-0.005, 1.803, -7.888], [-1.567, 4.546, -7.888], [-3.151, -0.0, -7.327], [-1.578, 2.724, -7.328], [-0.006, -0.0, -7.296], [-3.148, -0.0, -5.428], [-0.003, -0.0, -5.409], [-1.576, 2.724, -5.428], [-4.721, -0.905, -4.761], [-1.578, 4.538, -4.761], [-3.146, 1.814, -4.762], [-4.718, -0.908, -2.798], [-1.573, 4.54, -2.798], [-3.145, 1.816, -2.798], [-3.145, 0.0, -2.226], [0.0, 0.0, -2.226], [-1.573, 2.724, -2.226], [-3.145, 0.0, -0.334], [0.0, 0.0, -0.334], [-1.573, 2.724, -0.334], [-4.718, -0.908, 0.334], [-1.573, 4.54, 0.334], [-3.145, 1.816, 0.334], [-4.718, -0.908, 2.3], [-1.573, 4.54, 2.3], [-3.145, 1.816, 2.3], [-3.145, 0.0, 2.872], [0.0, 0.0, 2.872], [-1.573, 2.724, 2.872], [-3.145, 0.001, 4.768], [0.001, 0.002, 4.766], [-1.575, 2.726, 4.767], [-4.721, -0.906, 5.425], [-1.57, 4.542, 5.427], [-3.146, 1.817, 5.429], [-0.006, 1.822, 7.386], [-1.566, 4.545, 7.391], [-3.148, 1.816, 7.395], [-3.146, -0.008, 7.955], [-1.579, 2.73, 7.964], [-4.714, -2.711, 7.969], [-3.14, -0.029, 9.843], [-1.593, 2.733, 9.862], [-4.704, -2.69, 9.871], [-3.163, 1.794, 10.498], [-1.552, 4.541, 10.51], [-0.005, 1.86, 10.531], [-3.12, 1.306, 12.293], [-1.202, -0.685, 12.348], [-0.384, 2.11, 12.387], [-1.562, 0.932, 13.021], [-4.726, 0.995, 13.718], [-4.056, 2.42, 14.299], [-3.841, -0.239, 14.707], [-1.472, 3.728, 14.79], [-1.582, 0.913, 14.733], [-2.305, -0.302, 15.951], [-3.09, 1.058, 16.886], [-0.747, -0.277, 16.922], [-3.097, -1.655, 16.954], [-3.89, 2.395, 17.972], [-4.669, -1.753, 19.121], [-2.311, 2.308, 19.043], [-4.721, 0.963, 18.89], [-0.714, 2.418, 19.967], [-1.484, 3.822, 21.097], [-3.924, -0.008, 21.112], [-1.564, 1.426, 21.566]]}}], "notes_on_the_results": {"notes": ["a negative interface energy may mean that the two crystals gain by reacting, or may come from where a free chemical potential was put in its range. The barrier is that of the arrangements found, and another search could give a different one", "the search could add or remove atoms at the chemical potentials given, as if from a reservoir, and the interface energy includes what that gained; had the two crystals been their only source, with pure elements left over or the alloy's proportions shifted, the same cells would give 0.19 J/m², or less if those elements reacted in turn"]}, "run_times": ["structure search with the learned potential PET-MAD, 2 runs (87 to 125 atoms): 435 to 691 s each on 16 vCPUs (AMD EPYC).", "r²SCAN relaxation in our DFT code (87 atoms): 146 s on 16 vCPUs (AMD EPYC).", "r²SCAN single point in our DFT code (87 atoms): 206 s on 16 vCPUs (Intel Xeon)."]}